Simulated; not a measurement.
{"molecule": "ZnMe(NHMe)", "what": "How methyl(methylamido)zinc ionises, takes up an electron and breaks into ions, in the gas", "formula": "C2H7NZn", "ligands": {"Me": "methyl", "NHMe": "methylamido"}, "about": "Each species is calculated as one molecule in vacuum, in its lowest form found. Molecules are chosen to fill series, and some have never been made.", "series": ["The ions of MMe(NHMe), in the gas", "The ions of Zn(NHMe)X, in the gas", "The ions of ZnMeX, in the gas", "The ions of ZnMe₂₋ₙ(NHMe)ₙ, in the gas", "Ions by the loss of Me from MMe(NHMe), in the gas", "Ions by the loss of X from Zn(NHMe)X, in the gas", "Ions by the loss of Me from ZnMeX, in the gas", "Ions by the loss of NHMe from MMe(NHMe), in the gas", "Ions by the loss of NHMe from Zn(NHMe)X, in the gas", "Ions by the loss of X from ZnMeX, in the gas"], "method": {"program": "PySCF 2.15.1, with density fitting. Our own code converges most of its orbitals, by direct minimisation, moves the atoms, and does some of its sums in a faster order.", "structures": "Relaxed in ωB97X-D3(BJ) and def2-TZVP (def2-SVP on C and H past 12 atoms), with core potentials beyond Kr, and with diffuse s and p functions for an anion. Differences of its forces gave the harmonic vibrations. Hirshfeld's charges and spins rest on spherical, spin-restricted Hartree–Fock atoms in their ground configurations, with fractional fillings.", "search": "A neutral's shapes, conformers and spins were searched with the learned potential OrbMol-v2, and then with DFT. Each ion was relaxed in its likely spins, first in def2-SVP, from the neutral's structure, from forms that the potential proposed and, with up to 8 atoms, from stretched and bent ones. It's the lowest form that any start reached, even if its bonds changed. Other isomers weren't searched for, and may lie lower.", "energies": "Differences of single points on those structures, with all electrons and scalar relativity (X2C), in x2c-TZVPPall with diffuse s, p and d functions (on H, x2c-TZVPall with a diffuse s). Each electronic state is the lowest found in ωB97X-D3(BJ), and the other methods start from it. Open shells are unrestricted, and so is a singlet where that was found to lower it. The main method is ωB97M-V, whose VV10 term is added after convergence, and B2GP-PLYP is a double hybrid. Each species has the spin that is lowest in ωB97M-V, unless all three other functionals put another lower. PBE0, and r²SCAN more so, tend to spread a hole or an extra electron too widely, which makes such ions too stable. An anion counts only if it holds its electron, in ωB97M-V and at its own structure, since the energy of one that doesn't depends on the basis.", "CCSD(T)": "On BHandHLYP's determinant of the same state, in x2c-QZVPPall with diffuse s to f functions (on H, x2c-TZVPPall with diffuse s and p). The empty orbitals are cut to the natural ones with fillings over about 10⁻⁴, and MP2 adds the rest. The valence is correlated, with the outer core of groups 1 to 12 and the filled d shell of groups 13 and 14. It isn't extrapolated to a complete basis.", "shared_terms": "Every method's value includes the same spin–orbit shift, from two-component X2C with Boettger's screening, in a split-valence basis, with 30% exact and 70% non-collinear Slater exchange, whose spin part is scaled where a transition metal's spin would otherwise change. In tests that scaling itself lowered a state by up to 0.14 eV (2% of an ionisation energy), and which states had it isn't recorded. The shift can also miss much of a degenerate level's lowering, which matters most in small radicals of heavy metals. Adiabatic values and thresholds are for 0 K, with the same unscaled zero-point energies. Vertical ones have none. An affinity is positive where the anion lies below the neutral.", "neutrals_whose_search_was_refined_in_PBE0-D3(BJ)_in_dft": ["ZnMe(NHMe)", "Zn(NHMe)", "CH3", "ZnMe", "NHMe"]}, "checks_against_measurements": ["On 58 measured vertical ionisation energies of main-group molecules (all closed-shell, and mostly halides, hydrides and organics), ωB97M-V is off by a mean of 0.14 eV (1.3%), which passes the limit of 3% that was set beforehand, as do its trends. It had no case like this one, so this counts as unchecked.", "On 34 measured adiabatic ionisation energies of main-group molecules (mostly small hydrides, halides and alkyls, and none of Ga, In, Sn or Zn), ωB97M-V is off by a mean of 0.16 eV (1.6%), which passes the limit of 3% that was set beforehand, as do its trends. It had no case like this one, so this counts as unchecked.", "On 16 measured thresholds of dissociative ionisation (of halomethanes, three hydrides and three carbonyls), ωB97M-V is off by a mean of 0.25 eV (2.1%), which passes the limit of 3% that was set beforehand, as do its trends. It had no case like this one, so this counts as unchecked.", "Vertical affinities and the other thresholds have no check of their own."], "check_of_the_search": "120 of these molecules, of up to 25 atoms, were drawn at random and calculated again from other starts, with twice the search. Of 63 main-group ones, 59 kept their ionisation energies and adiabatic affinity within 0.05 eV (about 0.5% of an ionisation energy), and in 1 a value changed by over 0.2 eV or only one search found the ion. Of 57 with a transition metal, 54 kept their ionisation energies and adiabatic affinity within 0.05 eV (about 0.5% of an ionisation energy), and in none a value changed by over 0.2 eV or only one search found the ion.", "check_in_a_second_code": "Psi4 1.11 repeated ωB97M-V's single points for 56 small molecules drawn at random, from its own first guess and with no search for the electronic state. Of 99 adiabatic ionisation energies and affinities, 88 agree within 0.02 eV (about 0.2% of an ionisation energy, or 1% of an affinity), and 9 differ by over 0.1 eV. In 8 of those Psi4's total energies are the higher, as they would be if it stopped in a higher state. The median difference is 0.3 meV. ", "doubts": ["Some of these results are doubtful; see the notes after them."], "ionisation": {"vertical_ionisation_energy": {"eV": {"ωB97M-V": 8.06, "PBE0-D3(BJ)": 7.92, "r²SCAN-D4": 7.85, "B2GP-PLYP-D3(BJ)": 8.04, "CCSD(T)": 8.13}, "agreement": "They agree on its sign, and span 0.28 eV (3% of ωB97M-V's).", "of_which_eV": {"spin–orbit": 0.0}}, "adiabatic_ionisation_energy": {"eV": {"ωB97M-V": 7.85, "PBE0-D3(BJ)": 7.71, "r²SCAN-D4": 7.67, "B2GP-PLYP-D3(BJ)": 7.84, "CCSD(T)": 7.94}, "agreement": "They agree on its sign, and span 0.27 eV (3% of ωB97M-V's).", "of_which_eV": {"zero-point": -0.02, "spin–orbit": 0.0}}, "the_ion's_relaxation_from_the_neutral's_structure_in_ωB97M-V_eV": -0.19, "the_orbital_that_is_emptied_in_ωB97M-V": {"percent_on": {"N 2p": 84, "H 1s": 10}, "rms_radius_Å": 1.4, "without_that_electron_it_is_a": "doublet"}}, "attachment": {"notes": ["At the neutral's structure, ZnMe(NHMe)⁻ isn't bound in these calculations, so no vertical affinity is given.", "No form of ZnMe(NHMe)⁻ was found that holds its electron and lies less than 1 eV above ZnMe(NHMe), in ωB97X-D3(BJ) and without zero-point energy."]}, "breaking": {"a_threshold_is": "The least energy that an electron has to bring, for two parts at rest in their lowest forms. An ion can appear later than that, since no barrier or rate of breaking is calculated, and attachment happens only at the molecule's resonances, which aren't calculated either. A negative threshold means that the step gives out energy. To break a bond into neutrals or an ion pair, an electron usually has to excite the molecule first, which can take several eV more than the energy given. Only the breaks that are listed were calculated, and another, such as one within a ligand or the loss of H2 or HX, may need less.", "breaks": [{"parts": [{"species": "Zn(NHMe)", "name": "(methylamido)zinc", "spins": {"Zn(NHMe)": "doublet", "Zn(NHMe)⁺": "singlet", "Zn(NHMe)⁻": "singlet"}, "in_ωB97M-V_eV": {"adiabatic ionisation energy": 7.72, "adiabatic electron affinity": 1.27}, "notes": ["In ωB97M-V the form found of Zn(NHMe)⁺ lies 1.17 eV above Zn and NHMe⁺ (rearranged), so it's at best metastable, and a loose complex of those would be lower."]}, {"species": "CH3", "name": "methyl radical", "spins": {"CH3": "doublet", "CH3⁺": "singlet", "CH3⁻": "singlet"}, "in_ωB97M-V_eV": {"adiabatic ionisation energy": 9.74, "adiabatic electron affinity": 0.05}}], "thresholds": [{"bond dissociation energy at 0 K": "ZnMe(NHMe) → Zn(NHMe) + CH3", "eV": {"ωB97M-V": 3.28, "PBE0-D3(BJ)": 3.14, "r²SCAN-D4": 3.01, "B2GP-PLYP-D3(BJ)": 3.17, "CCSD(T)": 3.35}, "agreement": "They agree on its sign, and span 0.34 eV (10% of ωB97M-V's).", "of_which_eV": {"zero-point": -0.17, "spin–orbit": 0.0}}, {"dissociative ionisation": "e⁻ + ZnMe(NHMe) → Zn(NHMe)⁺ + CH3 + 2 e⁻", "eV": {"ωB97M-V": 11.01, "PBE0-D3(BJ)": 10.77, "r²SCAN-D4": 10.68, "B2GP-PLYP-D3(BJ)": 10.81, "CCSD(T)": 11.07}, "agreement": "They agree on its sign, and span 0.39 eV (4% of ωB97M-V's).", "of_which_eV": {"zero-point": -0.17, "spin–orbit": 0.0}, "dissociation_energy_of_ZnMe(NHMe)⁺_into_these_in_ωB97M-V_eV": 3.16}, {"dissociative ionisation": "e⁻ + ZnMe(NHMe) → Zn(NHMe) + CH3⁺ + 2 e⁻", "eV": {"ωB97M-V": 13.02, "PBE0-D3(BJ)": 13.13, "r²SCAN-D4": 13.16, "B2GP-PLYP-D3(BJ)": 12.95, "CCSD(T)": 13.16}, "agreement": "They agree on its sign, and span 0.21 eV (2% of ωB97M-V's).", "of_which_eV": {"zero-point": -0.13, "spin–orbit": 0.0}, "dissociation_energy_of_ZnMe(NHMe)⁺_into_these_in_ωB97M-V_eV": 5.17}, {"dissociative attachment": "e⁻ + ZnMe(NHMe) → Zn(NHMe)⁻ + CH3", "eV": {"ωB97M-V": 2.02, "PBE0-D3(BJ)": 1.96, "r²SCAN-D4": 1.84, "B2GP-PLYP-D3(BJ)": 1.97, "CCSD(T)": 2.06}, "agreement": "They agree on its sign, and span 0.22 eV (11% of ωB97M-V's).", "of_which_eV": {"zero-point": -0.23, "spin–orbit": 0.0}}, {"dissociative attachment": "e⁻ + ZnMe(NHMe) → Zn(NHMe) + CH3⁻", "eV": {"ωB97M-V": 3.23, "PBE0-D3(BJ)": 3.21, "r²SCAN-D4": 3.14, "B2GP-PLYP-D3(BJ)": 3.22, "CCSD(T)": 3.3}, "agreement": "They agree on its sign, and span 0.16 eV (5% of ωB97M-V's).", "of_which_eV": {"zero-point": -0.2, "spin–orbit": 0.0}}, {"ion pair": "e⁻ + ZnMe(NHMe) → Zn(NHMe)⁺ + CH3⁻ + e⁻", "eV": {"ωB97M-V": 10.95, "PBE0-D3(BJ)": 10.84, "r²SCAN-D4": 10.81, "B2GP-PLYP-D3(BJ)": 10.86, "CCSD(T)": 11.02}, "agreement": "They agree on its sign, and span 0.21 eV (2% of ωB97M-V's).", "of_which_eV": {"zero-point": -0.2, "spin–orbit": 0.0}}]}, {"parts": [{"species": "ZnMe", "name": "methylzinc", "spins": {"ZnMe": "doublet", "ZnMe⁺": "singlet", "ZnMe⁻": "singlet"}, "in_ωB97M-V_eV": {"adiabatic ionisation energy": 7.25, "adiabatic electron affinity": 0.81}}, {"species": "NHMe", "name": "methylaminyl radical", "spins": {"NHMe": "doublet", "NHMe⁺": "singlet", "NHMe⁻": "singlet"}, "in_ωB97M-V_eV": {"adiabatic ionisation energy, to NHMe⁺ (rearranged)": 5.94, "adiabatic electron affinity": 0.39}, "notes": ["NHMe⁺ has 1 stretched or broken C–H bond (2.00 Å) and 1 new N–H contact at a bonding distance (1.02 Å).", "In the search's def2-SVP, the lowest form with the neutral's bonds is a triplet 3.9 eV higher, which may not be a minimum."]}], "thresholds": [{"bond dissociation energy at 0 K": "ZnMe(NHMe) → ZnMe + NHMe", "eV": {"ωB97M-V": 3.25, "PBE0-D3(BJ)": 3.09, "r²SCAN-D4": 3.03, "B2GP-PLYP-D3(BJ)": 3.24, "CCSD(T)": 3.42}, "agreement": "They agree on its sign, and span 0.39 eV (12% of ωB97M-V's).", "of_which_eV": {"zero-point": -0.15, "spin–orbit": 0.0}}, {"dissociative ionisation": "e⁻ + ZnMe(NHMe) → ZnMe⁺ + NHMe + 2 e⁻", "eV": {"ωB97M-V": 10.5, "PBE0-D3(BJ)": 10.39, "r²SCAN-D4": 10.48, "B2GP-PLYP-D3(BJ)": 10.48, "CCSD(T)": 10.66}, "agreement": "They agree on its sign, and span 0.27 eV (3% of ωB97M-V's).", "of_which_eV": {"zero-point": -0.11, "spin–orbit": 0.0}, "dissociation_energy_of_ZnMe(NHMe)⁺_into_these_in_ωB97M-V_eV": 2.65}, {"dissociative ionisation": "e⁻ + ZnMe(NHMe) → ZnMe + NHMe⁺ (rearranged) + 2 e⁻", "eV": {"ωB97M-V": 9.19, "PBE0-D3(BJ)": 9.18, "r²SCAN-D4": 9.23, "B2GP-PLYP-D3(BJ)": 9.2, "CCSD(T)": 9.38}, "agreement": "They agree on its sign, and span 0.20 eV (2% of ωB97M-V's).", "of_which_eV": {"zero-point": 0.0, "spin–orbit": 0.0}, "dissociation_energy_of_ZnMe(NHMe)⁺_into_these_in_ωB97M-V_eV": 1.34}, {"dissociative attachment": "e⁻ + ZnMe(NHMe) → ZnMe⁻ + NHMe", "eV": {"ωB97M-V": 2.44, "PBE0-D3(BJ)": 2.34, "r²SCAN-D4": 2.31, "B2GP-PLYP-D3(BJ)": 2.48, "CCSD(T)": 2.57}, "agreement": "They agree on its sign, and span 0.26 eV (11% of ωB97M-V's).", "of_which_eV": {"zero-point": -0.2, "spin–orbit": 0.0}}, {"dissociative attachment": "e⁻ + ZnMe(NHMe) → ZnMe + NHMe⁻", "eV": {"ωB97M-V": 2.86, "PBE0-D3(BJ)": 2.82, "r²SCAN-D4": 2.78, "B2GP-PLYP-D3(BJ)": 2.88, "CCSD(T)": 2.99}, "agreement": "They agree on its sign, and span 0.21 eV (7% of ωB97M-V's).", "of_which_eV": {"zero-point": -0.2, "spin–orbit": 0.0}}, {"ion pair": "e⁻ + ZnMe(NHMe) → ZnMe⁻ + NHMe⁺ (rearranged) + e⁻", "eV": {"ωB97M-V": 8.38, "PBE0-D3(BJ)": 8.43, "r²SCAN-D4": 8.5, "B2GP-PLYP-D3(BJ)": 8.43, "CCSD(T)": 8.52}, "agreement": "They agree on its sign, and span 0.14 eV (2% of ωB97M-V's).", "of_which_eV": {"zero-point": -0.06, "spin–orbit": 0.0}}]}], "notes": ["In ωB97M-V the lowest dissociative ionisation here is e⁻ + ZnMe(NHMe) → ZnMe + NHMe⁺ (rearranged) + 2 e⁻, at 9.19 eV. It's the lowest in the other methods too.", "Of the thresholds given, the lowest whose ion keeps its own bonds is e⁻ + ZnMe(NHMe) → ZnMe⁺ + NHMe + 2 e⁻, at 10.50 eV.", "In ωB97M-V the lowest dissociative attachment here is e⁻ + ZnMe(NHMe) → Zn(NHMe)⁻ + CH3, at 2.02 eV. It's the lowest in the other methods too."]}, "structures": [{"species": "ZnMe(NHMe)", "spin": "singlet", "in_ωB97X-D3(BJ)": {"parts": [{"part": "Zn", "count": 1, "Hirshfeld_charge_e": 0.51}, {"part": "Me", "count": 1, "distances_Å": {"Zn–C": 1.93}, "Hirshfeld_charge_e": -0.23}, {"part": "NHMe", "count": 1, "distances_Å": {"Zn–N": 1.814}, "Hirshfeld_charge_e": -0.29}], "angles_degrees": {"C–Zn–N": [180]}, "zero_point_energy_eV": 2.423, "atoms_Å": "Zn 0.000 0.000 0.000; C -1.505 -1.199 -0.138; H -1.464 -1.964 0.643; H -1.513 -1.711 -1.103; H -2.451 -0.663 -0.031; C 1.846 2.114 -0.845; N 1.417 1.126 0.130; H 2.860 1.924 -1.222; H 1.828 3.137 -0.445; H 1.180 2.104 -1.713; H 2.014 1.114 0.941"}}, {"species": "ZnMe(NHMe)⁺", "spin": "doublet", "⟨S²⟩_in_ωB97M-V": 0.75, "starts_relaxed": {"by the learned potential": 18, "by DFT": 2}, "in_ωB97X-D3(BJ)": {"parts": [{"part": "Zn", "count": 1, "Hirshfeld_charge_e": 0.66, "Hirshfeld_spin": 0.04}, {"part": "Me", "count": 1, "distances_Å": {"Zn–C": 1.911}, "Hirshfeld_charge_e": -0.08, "Hirshfeld_spin": -0.01}, {"part": "NHMe", "count": 1, "distances_Å": {"Zn–N": 1.966}, "Hirshfeld_charge_e": 0.41, "Hirshfeld_spin": 0.96}], "angles_degrees": {"C–Zn–N": [179]}, "zero_point_energy_eV": 2.407, "atoms_Å": "Zn 0.000 0.000 0.000; C -1.400 -1.291 -0.159; H -1.288 -2.048 0.619; H -1.351 -1.770 -1.137; H -2.367 -0.798 -0.046; C 2.134 1.970 -0.938; N 1.441 1.331 0.137; H 3.213 1.774 -0.839; H 2.026 3.061 -0.840; H 1.775 1.638 -1.909; H 1.782 1.647 1.047"}}], "notes_on_the_results": {"doubts": ["The triplet of Zn(NHMe)⁺ lies too close to its singlet to be sure of its spin.", "In the reference determinant of CCSD(T), Zn(NHMe)⁺ is a mixture of spins (⟨S²⟩ is 0.52, against 0.00 for a pure singlet), which makes CCSD(T) less sure."]}, "run_times": ["ωB97X-D3(BJ) relaxations of a neutral species, with its vibrations, and its single points in four functionals and with spin–orbit coupling, and its ions at that structure, its Hartree–Fock orbitals and its dipole in small fields, in PySCF, 5 runs (4 to 11 atoms): 35 to 409 s each on 4 vCPUs (AMD EPYC).", "CCSD(T) in a quadruple-zeta basis, in PySCF, 9 runs (7 to 11 atoms): 75 to 972 s each on 16 vCPUs (AMD EPYC).", "search over the ions' shapes, conformers and spins, with the learned potential OrbMol-v2, 5 runs (4 to 11 atoms): 16 to 38 s each on 4 vCPUs (AMD EPYC, Intel Xeon).", "ωB97X-D3(BJ) relaxations of a cation, with its vibrations, and its single points in four functionals and with spin–orbit coupling, in PySCF, 5 runs (4 to 11 atoms): 17 to 704 s each on 4 vCPUs (AMD EPYC).", "ωB97X-D3(BJ) relaxations of an anion, in PySCF (11 atoms): 372 s on 4 vCPUs (AMD EPYC).", "ωB97X-D3(BJ) relaxations of an anion, with its vibrations, and its single points in four functionals and with spin–orbit coupling, in PySCF, 4 runs (4 to 7 atoms): 29 to 352 s each on 4 vCPUs (AMD EPYC).", "CCSD(T) in a quadruple-zeta basis, in PySCF, 6 runs (4 to 6 atoms): 9 to 38 s each on 4 vCPUs (AMD EPYC).", "CCSD(T) in a quadruple-zeta basis, in PySCF, 6 runs (5 atoms): 27 to 165 s each on 8 vCPUs (AMD EPYC, Intel Xeon)."]}